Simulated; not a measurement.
{"formula": "Ag2WSe4", "space_group": "I-42m", "property": "band gap under pressure", "method": {"name": "r²SCAN+rVV10, from cells of slightly less and more volume with the shape and atoms relaxed, at 0 K", "program": "dft", "known_error": "In our tests of r²SCAN on nine mostly stiff crystals without moments, the gap's dE/d ln V was on average 1.0 eV from the measured one and its dE/dP 7 meV per GPa, though a soft crystal's error per GPa can be many times that."}, "notes": ["Its molecules, chains or layers are only weakly bound to one another, so the modulus, and any slope per GPa, is rough.", "The slopes leave out spin–orbit coupling, which can change them.", "The remaining notes are on the crystal's structure and ground state.", "r²SCAN+rVV10 puts Cu's and Ag's filled d levels too high, so such a compound's gap is typically 0.6 to 1.1 eV too narrow, and can close."], "caution": "Some of these results are doubtful; see the notes after them.", "values": {"gap_slope_with_pressure_meV_per_GPa": 17.7, "gap_slope_with_log_volume_eV": -0.38, "least_direct_gap_slope_with_log_volume_eV": -0.39, "hydrostatic_bulk_modulus_GPa": 21.5}, "structure": {"cell": {"a": 5.991, "c": 10.372}, "sites": [["Ag", "4c", 0, 0.5, 0], ["W", "2a", 0, 0, 0], ["Se", "8i", 0.218, 0.218, 0.1437]], "relaxed_in": "r²SCAN+rVV10", "starting_structure": "a calculated one, made by putting other elements into a structure from the Materials Project or the Crystallography Open Database and relaxing it with the learned potential PET-OMat"}, "ground_state": {"method": "r²SCAN+rVV10", "program": "dft", "energy_above_hull_meV_per_atom": 94, "band_gap_eV": 1.17, "band_gap_with_spin_orbit_eV": 1.12, "magnetic_order": "none"}, "notes_on_the_results": {"notes": ["With 2% less and more volume (steps of 0.02 in ln V), and the shape and atoms relaxed, the pressure changes by +0.47 and −0.39 GPa, which is a bulk modulus of 21.5 GPa. Each 1% of volume changes a by 0.14% and c by 0.72%.", "The r²SCAN+rVV10 gap changes by +9 meV when squeezed and by −6 meV when stretched, so dE/d ln V is −0.38 eV and dE/dP is 17.7 meV per GPa.", "The least direct gap changes by +9 meV when squeezed and by −6 meV when stretched, so its dE/d ln V is −0.39 eV and its dE/dP is 17.9 meV per GPa.", "A slope of under 1 eV in the volume is within the method's error, so even its sign is unsure."]}, "run_times": {"this_property": ["r²SCAN+rVV10 relaxation in a fixed cell, 4 runs (7 atoms, 200 k-points): from 8 s (2 steps) to 11 s (3 steps) on 16 vCPUs (AMD EPYC), summing to 39 s.", "r²SCAN+rVV10 relaxation in a fixed cell (7 atoms, 200 k-points, 3 steps): 22 s on 4 vCPUs (AMD EPYC).", "r²SCAN+rVV10 single point with band energies, 3 runs (7 atoms, 75 k-points, bands at 38 k-points): 15 to 17 s each on 4 vCPUs (AMD EPYC), summing to 48 s.", "Together these used 15 vCPU-minutes."]}}